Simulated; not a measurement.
{"formula": "Cu3NbS4", "space_group": "P-43m", "property": "point defect", "of": {"defect": "Cu on Nb's site"}, "method": {"name": "HSE06 supercell at one k-point, with the atoms held where r²SCAN left them after a search in PBEsol, and corrected for its size", "program": "VASP 6.6.1, with our DFT code for the band gap and the permittivities, and pydefect 0.10.1 for the correction", "known_error": "This sort of defect wasn't checked systematically, but donors' levels deeper than 0.1 eV were 0.3 eV from measured ones on average, and anion vacancies' 0.5 eV."}, "notes": ["VASP then ran HSE06 on six of the defect's structures and on the perfect cell, with the atoms held. Those are the states that were stable in r²SCAN or might become so, and the hybrid hasn't tested any other charge. The valence-band top is the perfect cell's highest level, moved by r²SCAN's step from its k-point to the true top, and the gap of 2.6 eV is HSE06's by our DFT code.", "Where Cu has a partly filled d or f shell, its levels are less sure, since its structures and spins are r²SCAN's, and a hybrid too can misplace such a shell.", "Each charge's spin was chosen in PBEsol, at a k-point that splits degenerate levels, so a higher one may be the true one. Only the nearest neighbours are listed, so longer bonds may be left out.", "The remaining notes are on the crystal's structure and ground state.", "r²SCAN puts Cu's and Ag's filled d levels too high, so such a compound's gap is typically 0.6 to 1.1 eV too narrow, and can close."], "caution": "Some of these results are doubtful; see the notes after them.", "values": {"host_band_gap_eV": 2.63, "stable_charges": [0, -1, -2], "transition_levels": [{"charges": "0/-1", "above_valence_band_eV": 0.78, "below_conduction_band_eV": 1.85}, {"charges": "-1/-2", "above_valence_band_eV": 1.99, "below_conduction_band_eV": 0.64}]}, "structure": {"cell": {"a": 5.485}, "sites": [["Cu", "3c", 0, 0.5, 0.5], ["Nb", "1b", 0.5, 0.5, 0.5], ["S", "4e", 0.2568, 0.2568, 0.2568]], "relaxed_in": "r²SCAN", "starting_structure": "a measured one from the Crystallography Open Database"}, "ground_state": {"method": "r²SCAN", "program": "our DFT code", "energy_above_hull_meV_per_atom": 0, "magnetic_order": "none"}, "notes_on_the_results": {"notes": ["Charges from +2 to −4 were calculated, in a supercell of 48 atoms whose images lie 9.5 Å apart. There, at one mean-value k-point, away from Γ, VASP relaxed 19 defect structures with PBEsol, and then, with r²SCAN, the best at each charge that the defect held. A relaxation stops, often at its first step in the second functional, once it is predicted to gain under 4 meV more in the first or 8 meV in the second, and that gain is counted. One that runs out of steps may have up to 50 meV left. The size correction (after Kumagai and Oba) uses a static permittivity of 6.4.", "As the Fermi level rises through the gap, the defect's charge goes from 0 to −1, then −2. (0/−1) lies 0.78 eV above the valence-band top and 1.85 eV below the conduction-band bottom. (−1/−2) lies 1.99 eV above the valence-band top and 0.64 eV below the conduction-band bottom. No positive state was found to be stable in the gap (though the crossing (+1/0) lies only 0.01 eV inside the valence band).", "Counting from the valence-band top, the study from r²SCAN's energies, in the same gap, has (+1/0) at 0.49 eV; (0/−1) at 1.17 eV; (−1/−2) at 2.22 eV.", "At a charge of −2, with two unpaired electrons and 68% of the atoms' spin on one Cu and four S, it has 4 S at 2.33 Å and 6 Cu at 2.55 to 2.77 Å, where Nb had 4 S at 2.31 Å and 6 Cu at 2.74 Å. At a charge of −1, with three unpaired electrons and 65% of the atoms' spin on one Cu and four S, it has 4 S at 2.29 Å and 6 Cu at 2.64 to 2.71 Å, where Nb had 4 S at 2.31 Å and 6 Cu at 2.74 Å. At a charge of 0, with two unpaired electrons and 55% of the atoms' spin on two S and two Cu, it has 4 S at 2.26 Å and 6 Cu at 2.64 to 2.69 Å, where Nb had 4 S at 2.31 Å and 6 Cu at 2.74 Å.", "HSE06 often makes so wide a gap too narrow, by a few tenths of an eV or, in the widest, by over 2 eV, so levels may lie further from one edge or both than is given, and one just inside the true gap may be missed."]}, "run_times": {"this_property": ["Our DFT code, r²SCAN single point (8 atoms, 54 k-points): 7 s on 4 vCPUs (AMD EPYC).", "Our DFT code, HSE06 single point with band energies (8 atoms, 54 k-points, bands at 5 k-points): 41 s on 16 vCPUs (AMD EPYC).", "Our DFT code, r²SCAN single point with band energies (8 atoms, 108 k-points, bands at 4 k-points): 8 s on 4 vCPUs (AMD EPYC).", "Our DFT code, r²SCAN DFPT Γ-point phonons, permittivity and Born charges with their ground state (8 atoms, 5×5×5 k-mesh, further k-points of its own for the field's response): 19 s on 16 vCPUs (AMD EPYC).", "pydefect, finite-size charge corrections, 26 runs: 2 to 4 s each on 4 vCPUs, summing to 75 s.", "Its runs, timed or not, include those on the perfect crystal, and the semilocal search for the defect's structures."]}}